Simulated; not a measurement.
{"material": "amorphous Al₇₄Ti₂₆ oxide", "family": "amorphous high-κ oxides", "design": {"base": "Al", "second": "Ti", "second_percent": 26, "third": null, "third_percent": 0, "fourth": null, "fourth_percent": 0, "nitrogen": 0}, "nominal_atomic_percent": {"Al": 28.14, "O": 61.98, "Ti": 9.89}, "method": "One cell of this glass, which learned potentials quenched from the melt and DFT then relaxed. One cell's values scatter about the glass's. Springs kept the hot anions from pairing. So fast a quench leaves more disorder than a real glass has, and the composition may really crystallise or unmix. VASP then calculated the cells in r²SCAN+rVV10 at one k-point, without spin. A cell counts as relaxed if no force is over 0.15 eV/Å. A learned potential proposes how the ions follow a strain or a field, and directions in which it slides are pinned. That can leave one cell's modulus a fifth too high. The moduli are Voigt's averages, an upper bound. Neighbours are counted within 1.32 times the cation's usual distance to its three nearest anions, and their means are over the cations. The mean bond length averages each kind of bond's median. The formation energy is from the elements' crystals and molecules, whose runs had their own cutoff and k-meshes, with no correction. The electrons' responses are plain r²SCAN's. The spectrum is of independent electrons on a finer mesh, with the empty bands raised by HSE06's shift. Tauc's line is fitted where α is 30,000 to 200,000 per cm, and no gap is given where it ends well below the cells' lowest transitions. The index is at 633 nm, from ε∞ in a finite field, with that spectrum's dispersion.", "check_against_measurements": {"summary": "Against measurements on dense films and bulk glasses of oxides and oxynitrides, this method's mean error, and its root-mean-square error in a change, were: density 1% low and 5% (45 cases); Young's modulus 18% low and 21% (29 cases); index 1% high and 3% (34 cases); dielectric constant κ 3% low and 37% (76 cases); Tauc gap 13% low and 23% (31 cases, and 1 with no value). Over amorphous materials of all sorts, they were 1% high and 2% for 50 bond lengths, and 1% high and 13% for 53 coordination numbers. No formation energy or thermal conductivity was compared.", "properties": {"density": {"bar": "met", "least_change_taken_as_resolved": "12%"}, "Young's modulus": {"bar": "missed, with an error in a change of 21% (23% among films), against a bar of 11% and 64% for predicting no change", "least_change_taken_as_resolved": "26%"}, "refractive index": {"bar": "missed, with an error in a change of 4.1% among films, against a bar of 3.5% and 19% for predicting no change", "least_change_taken_as_resolved": "7%"}, "dielectric constant κ": {"bar": "missed, with an error in a change of 37% (45% among films), against a bar of 15% and 90% for predicting no change", "least_change_taken_as_resolved": "57%"}, "Tauc gap": {"bar": "missed, with an error in a change of 23%, against a bar of 9% and 39% for predicting no change", "least_change_taken_as_resolved": "26%"}, "mean bond length": {"bar": "missed, with an error in a change of 2.7% among films, against a bar of 2% and 22% for predicting no change", "least_change_taken_as_resolved": "4%"}, "mean coordination number": {"bar": "missed, with an error in a change of 13% (15% among films), against a bar of 10% and 69% for predicting no change", "least_change_taken_as_resolved": "17%"}}}, "atoms_in_the_cell": {"Al": 28, "O": 62, "Ti": 10}, "density_g_per_cm3": 3.284, "youngs_modulus_gpa": 132.155, "mean_coordination": 4.737, "mean_bond_length_angstrom": 1.84, "formation_energy_ev_per_atom": -3.233, "static_dielectric_constant": 11.308, "refractive_index": 1.86, "tauc_gap_ev": 4.267, "bulk_modulus_gpa": 97.81, "shear_modulus_gpa": 51.833, "electronic_dielectric_constant": 3.35, "hse06_gap_between_levels_at_gamma_ev": 4.219, "failures": [], "structure_from_the_learned_potential": {"cubic_cell_side_angstrom": 10.424, "positions_angstrom": {"Al": [[0.966, 7.407, 3.834], [9.23, 3.167, 6.915], [5.414, 2.55, 1.907], [2.674, 9.309, 8.518], [0.934, 4.599, 4.978], [8.263, 5.125, 5.123], [8.605, 0.109, 7.823], [4.892, 5.674, 5.416], [2.072, 6.912, 6.689], [3.178, 4.219, 10.366], [3.217, 4.135, 7.189], [3.436, 9.26, 5.409], [9.874, 7.406, 7.007], [1.203, 5.505, 1.737], [4.832, 1.46, 4.608], [6.589, 6.049, 3.206], [6.512, 8.422, 6.635], [3.923, 7.651, 3.222], [7.728, 5.789, 7.859], [5.82, 7.284, 0.931], [4.629, 6.517, 8.386], [2.629, 2.888, 2.907], [6.205, 4.712, 10.371], [7.91, 1.428, 3.15], [9.393, 9.147, 2.094], [0.428, 10.3, 9.987], [0.327, 1.554, 1.561], [4.447, 1.462, 9.943]], "O": [[8.813, 0.942, 4.651], [7.98, 10.123, 2.494], [4.868, 3.712, 0.586], [1.645, 8.986, 10.065], [2.069, 5.838, 0.036], [6.509, 7.763, 2.636], [8.579, 6.391, 6.368], [4.059, 0.032, 8.85], [9.222, 9.932, 9.362], [1.845, 1.542, 2.286], [2.038, 5.072, 6.256], [1.211, 4.031, 8.905], [5.607, 1.586, 6.215], [5.67, 1.939, 8.688], [4.511, 6.08, 3.724], [3.516, 7.762, 9.078], [6.216, 0.797, 3.776], [2.834, 2.401, 7.184], [7.014, 9.729, 7.816], [1.8, 3.072, 4.52], [7.015, 2.891, 2.577], [9.375, 2.385, 2.286], [7.372, 8.835, 5.134], [6.462, 5.624, 1.527], [2.562, 8.082, 4.269], [9.218, 4.547, 8.184], [0.397, 2.281, 6.992], [4.119, 7.734, 1.459], [0.596, 7.187, 5.621], [8.281, 5.254, 3.318], [2.43, 4.172, 1.714], [10.04, 8.624, 3.642], [4.729, 9.041, 4.004], [6.571, 4.518, 8.509], [10.129, 4.989, 0.84], [8.284, 1.779, 7.543], [2.974, 2.45, 9.837], [0.849, 0.165, 5.277], [9.435, 9.222, 6.83], [1.427, 0.281, 8.441], [4.33, 2.661, 3.371], [7.562, 3.803, 6.213], [6.573, 5.845, 4.966], [0.362, 1.725, 10.19], [3.339, 0.647, 5.163], [5.1, 1.098, 1.043], [0.884, 5.585, 3.538], [4.944, 9.301, 6.513], [7.756, 3.857, 0.237], [1.515, 7.319, 1.982], [5.431, 6.265, 9.942], [3.931, 6.594, 6.621], [2.432, 8.731, 6.849], [6.279, 6.942, 7.542], [0.015, 10.263, 1.318], [4.798, 4.099, 6.288], [0.778, 6.739, 8.075], [3.742, 4.861, 8.692], [9.128, 7.874, 0.966], [6.621, 8.548, 0.009], [8.737, 6.989, 8.785], [9.767, 4.146, 5.444]], "Ti": [[8.535, 4.055, 1.765], [8.274, 8.366, 9.937], [1.74, 1.674, 5.77], [1.463, 2.137, 8.715], [6.547, 9.347, 3.618], [6.233, 3.165, 7.261], [0.086, 5.323, 9.263], [9.66, 9.879, 5.044], [2.577, 7.574, 0.364], [5.441, 0.349, 7.608]]}}, "structure_relaxed_by_dft": {"cubic_cell_side_angstrom": 10.402, "positions_angstrom": {"Al": [[1.018, 7.37, 3.779], [9.194, 3.133, 6.825], [5.391, 2.575, 1.924], [2.643, 9.275, 8.481], [0.963, 4.643, 4.986], [8.28, 5.2, 5.147], [8.587, 0.112, 7.763], [4.921, 5.642, 5.388], [2.105, 6.844, 6.718], [3.171, 4.195, 10.337], [3.278, 4.063, 7.148], [3.418, 9.207, 5.398], [9.95, 7.492, 6.795], [1.2, 5.477, 1.694], [4.788, 1.424, 4.589], [6.622, 6.063, 3.202], [6.484, 8.353, 6.62], [3.992, 7.644, 3.204], [7.713, 5.743, 7.892], [5.833, 7.277, 0.905], [4.622, 6.468, 8.368], [2.573, 2.862, 2.899], [6.202, 4.691, 10.34], [7.897, 1.571, 3.278], [9.484, 9.104, 2.149], [0.424, 10.282, 9.926], [0.269, 1.577, 1.529], [4.424, 1.411, 9.927]], "O": [[8.69, 1.23, 4.868], [8.248, 10.161, 2.879], [4.853, 3.748, 0.628], [1.647, 8.969, 10.045], [2.084, 5.816, 0.027], [6.499, 7.783, 2.611], [8.577, 6.47, 6.444], [4.045, 10.387, 8.842], [9.238, 9.817, 9.251], [1.773, 1.517, 2.293], [2.064, 5.019, 6.301], [1.157, 4.02, 8.903], [5.588, 1.544, 6.186], [5.629, 1.892, 8.664], [4.586, 6.053, 3.672], [3.466, 7.702, 9.004], [6.196, 0.812, 3.721], [2.807, 2.364, 7.16], [7.008, 9.688, 7.758], [1.781, 3.072, 4.526], [6.961, 2.984, 2.653], [9.32, 2.421, 2.306], [7.343, 8.853, 5.14], [6.599, 5.632, 1.493], [2.604, 8.05, 4.211], [9.182, 4.482, 8.121], [0.354, 2.235, 6.956], [4.13, 7.73, 1.444], [0.691, 7.025, 5.543], [8.302, 5.313, 3.354], [2.395, 4.121, 1.68], [10.073, 8.55, 3.687], [4.757, 9.031, 4.034], [6.545, 4.458, 8.496], [10.079, 4.989, 0.826], [8.181, 1.804, 7.552], [2.975, 2.431, 9.813], [0.729, 0.236, 5.073], [9.444, 9.269, 6.677], [1.422, 0.279, 8.402], [4.274, 2.627, 3.365], [7.551, 3.845, 6.172], [6.598, 5.947, 4.989], [0.331, 1.725, 10.139], [3.297, 0.607, 5.15], [5.117, 1.114, 1.05], [0.952, 5.546, 3.49], [4.909, 9.232, 6.522], [7.718, 3.765, 0.237], [1.475, 7.311, 1.928], [5.392, 6.236, 9.945], [3.953, 6.57, 6.576], [2.373, 8.688, 6.805], [6.273, 6.903, 7.575], [10.377, 10.257, 1.268], [4.837, 4.06, 6.235], [0.679, 6.776, 8.038], [3.74, 4.818, 8.654], [9.048, 7.868, 1.058], [6.612, 8.571, 0.004], [8.604, 6.695, 9.111], [9.77, 4.205, 5.443]], "Ti": [[8.471, 4.112, 1.752], [8.272, 8.292, 9.949], [1.686, 1.643, 5.725], [1.452, 2.164, 8.678], [6.549, 9.347, 3.615], [6.297, 3.083, 7.246], [10.385, 5.323, 9.223], [9.466, 10.014, 4.884], [2.579, 7.552, 0.352], [5.423, 0.31, 7.589]]}}, "run_times": ["melt and quench on the learned potential PET-MAD-S 1.6 (with VASP's single points, to correct its pressure), 6 runs (97 to 100 atoms): 4,474 to 7,188 s each on 4 vCPUs (AMD EPYC).", "r²SCAN+rVV10 relaxation in VASP, 6 runs (97 to 100 atoms): 449 to 2,304 s each on 16 vCPUs (AMD EPYC, Intel Xeon).", "r²SCAN response to a field in VASP, 4 runs (100 atoms): 576 to 1,204 s each on 16 vCPUs (Intel Xeon).", "r²SCAN+rVV10 force constants in VASP, 4 runs (100 atoms): 437 to 618 s each on 16 vCPUs (AMD EPYC, Intel Xeon).", "r²SCAN+rVV10 elastic constants in VASP, 6 runs (97 to 100 atoms): 636 to 1,525 s each on 16 vCPUs (AMD EPYC, Intel Xeon).", "HSE06 levels in VASP, 4 runs (100 atoms): 108 to 190 s each on 16 vCPUs (AMD EPYC).", "r²SCAN optical spectrum in VASP, 4 runs (100 atoms): 337 to 563 s each on 16 vCPUs (AMD EPYC)."]}